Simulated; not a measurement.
{"formula": "La3RuIn", "space_group": "P6_3/mmc", "property": "Mössbauer parameters", "of": {"nucleus": "99Ru"}, "method": {"name": "r²SCAN", "program": "dft", "known_error": "In our tests its isomer shifts missed 11 measured ones by 0.06 mm/s on average, of a range of 1.9."}, "notes": ["The parameters are for atoms at rest. Velocities are for the γ ray of 89.4 keV. The coupling is eQVzz, for the excited level's tabulated quadrupole moment Q of +231 mb (Stone, IAEA, INDC(NDS)-0833, 2021).", "The isomer shift is against Ru metal, from the density at the nucleus by a straight line that is fitted to the measured shifts of 11 sites. Four of those are complex ions, which we calculated in salts of our own choice. We haven't compared this nucleus's calculated couplings with measured ones.", "Spin–orbit coupling is left out, which can move the gradients at and beside In. In our tests it moved some heavy elements' by next to nothing, and Bi's in Bi₂Se₃ by over half."], "structure": {"cell": {"a": 7.632, "c": 5.97}, "sites": [["La", "6h", 0.8205, 0.641, 0.25], ["Ru", "2a", 0, 0, 0], ["In", "2c", "1/3", "2/3", 0.25]], "relaxed_in": "r²SCAN", "starting_structure": "a calculated one from the Open Quantum Materials Database"}, "values": {"sites": {"Ru": {"isomer_shift_mm_per_s": 0.24, "quadrupole_coupling_mm_per_s": -1.27, "Vzz_1e21_V_per_m2": -16.4, "asymmetry": 0, "Vzz_axis": "along c (towards a neighbouring Ru)"}}}, "ground_state": {"method": "r²SCAN", "program": "dft", "energy_above_hull_meV_per_atom": 0, "magnetic_order": "none"}, "notes_on_the_results": {"notes": ["By Löwdin's projections, Ru's d orbitals hold 7.49 electrons, and dxy + dx²−y² − (dxz + dyz)/2 − dz² is +0.09, with z along the axis of Vzz. These counts move charge from anions to cations, so they compare only between sites with like neighbours, and to about 0.03 electron. A positive imbalance makes Vzz more positive, but uneven p orbitals, which aren't counted, often outweigh it."]}, "run_times": {"this_property": ["r²SCAN single point with electric field gradients, 2 runs (10 atoms): 12 s (891 k-points) and 21 s (1,694 k-points) on 16 vCPUs (AMD EPYC).", "r²SCAN single point (10 atoms, 441 k-points): 34 s on 4 vCPUs (AMD EPYC).", "Together these used 11 vCPU-minutes."]}}